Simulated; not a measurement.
{"formula": "Rb2CuVS4", "space_group": "Fddd", "property": "relaxed structure and ground state", "method": {"name": "rVV10", "program": "VASP 6.6.1", "in_general": "The crystal is relaxed with density functional theory in VASP, a plane-wave PAW code, using rVV10, a nonlocal van der Waals functional, with spin. DFT starts from a learned potential's guess (PET-MAD or PET-OMat) where that lies near the starting structure, and from the starting structure too where the guess goes far. A few collinear magnetic orders are tried wherever a moment survives, and the relaxation keeps the starting symmetry unless such an order lowers it. All this is at 0 K, for perfectly ordered crystals, without zero-point energy, spin–orbit coupling or a Hubbard U. VASP gives the energies, forces and stresses, and our own optimiser moves the atoms and the cell, with the stress corrected for the finite cutoff."}, "structure": {"origin_choice": 2, "cell": {"a": 5.466, "b": 13.26, "c": 23.187}, "sites": [["Rb", "16g", 0.125, 0.125, 0.4463], ["Cu", "8a", 0.125, 0.125, 0.125], ["V", "8b", 0.125, 0.125, 0.625], ["S", "32h", 0.1056, 0.2789, 0.9294]], "relaxed_in": "rVV10", "starting_structure": "a measured one from the Crystallography Open Database", "before_relaxation": {"space_group": "Fddd", "origin_choice": 2, "cell": {"a": 5.448, "b": 13.31, "c": 23.431}, "sites": [["Rb", "16g", 0.125, 0.125, 0.4469], ["Cu", "8a", 0.125, 0.125, 0.125], ["V", "8b", 0.125, 0.125, 0.625], ["S", "32h", 0.105, 0.2802, 0.9284]]}}, "values": {"volume_Å3_per_atom": 26.26, "density_g_per_cm3": 3.27, "formation_energy_eV_per_atom": -1.095, "band_gap_eV": 1.22, "least_direct_gap_eV": 1.47, "magnetic_order": "none"}, "measured": ["Measured at 293 K: a = 5.448 Å, b = 13.310 Å and c = 23.431 Å (Rumpf et al., European Journal of Solid State and Inorganic Chemistry 34, 1187, 1997; COD 4030899). The relaxed volume is 1.1% smaller. In the measured cell, the relaxed fractional coordinates put every atom within 0.03 Å of its measured place."], "notes_on_the_results": {"notes": ["Relaxed Rb₂CuVS₄: space group Fddd, 16 atoms in the primitive cell, 26.26 Å³ per atom, 3.27 g/cm³", "Neighbours: Rb has 8 S at 3.35 to 3.56 Å. Cu has 4 S at 2.32 Å and 2 V at 2.73 Å [CuS₄ tetrahedron, angles 101 to 114°]. V has 4 S at 2.19 Å and 2 Cu at 2.73 Å [VS₄ tetrahedron]. S has 1 V at 2.19 Å, 1 Cu at 2.32 Å (V–S–Cu 74°) and 4 Rb at 3.35 to 3.56 Å. The shortest Rb–Cu distance is 3.95 Å and Rb–V 3.95 Å.", "Formation energy: −1.095 eV per atom, from bcc Rb (space group Im-3m), fcc Cu (space group Fm-3m), bcc V (space group Im-3m) and orthorhombic S₈ (space group Fddd).", "Magnetism: no moments survive from a start with parallel spins.", "Band gap (rVV10): 1.22 eV, indirect, from a point near k = (0.5, 0, 0.17) to Γ. The least direct gap is 1.47 eV, at a point near k = (0.47, 0, 0). Here k is in the reciprocal axes of the conventional cell."]}, "run_times": {"this_calculation": ["VASP, rVV10 single point, 2 runs (16 atoms): 81 s (15 k-points, spin-polarised, light settings) and 2.6 min (81 k-points) on 32 vCPUs (AMD EPYC).", "The learned potential PET-OMat, finite-difference Hessian to precondition DFT's relaxation (16 atoms): 12 s on 4 vCPUs (AMD EPYC).", "VASP, rVV10 relaxation (16 atoms, 15 k-points, 4 steps): 4.6 min on 32 vCPUs (AMD EPYC).", "VASP, rVV10 single point with band energies (16 atoms, 20 k-points, bands at 96 k-points): 7.2 min on 32 vCPUs (AMD EPYC).", "Together these used 8.4 vCPU-hours."]}}